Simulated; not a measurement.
{"material": "amorphous Sr₀.₇Y₀.₃O₁.₁₅ on GaN", "family": "amorphous insulators on GaN and silicon carbide", "design": {"channel": "GaN", "host": "Sr", "guest": "Y", "share": 0.3, "nitrogen": 0}, "what": "one periodic stack of amorphous Sr₀.₇Y₀.₃O₁.₁₅ and GaN(0001), with two interfaces", "formula": "Ga120Sr33Y14H18N120O63", "method": "Quenched from the melt with the learned potential PET-MAD, and partly relaxed in r²SCAN with the channel's inner planes held. The barriers use this stack's line-up, HSE06 edges for the channel, and dielectric-dependent PBE0 edges for the vibrating glass. The channel is two mirrored halves, whose backs are capped with hydrogen and face each other across a gap.", "check_against_measurements": {"summary": "Barriers for holes were compared with 18 photoemission values from three groups, mostly of simple oxides on GaN. A change of insulator within one group's values was 0.63 eV off, against 1.03 eV for predicting no change, but among the metal oxides alone it was hardly better than predicting no change. Barriers for electrons failed the same check (1.6 eV off, no better than no change), and oxynitrides, the interface's own dipole and the other properties are unchecked.", "properties": {"barrier for holes": {"bar": "missed, with an error in a change of 0.63 eV, where 0.5 was allowed and predicting no change gives 1.03", "least_change_taken_as_resolved": "0.65 eV"}}, "failed": {"barrier for electrons": "an error in a change of 1.63 eV, against a bar of 0.50 and 1.60 for predicting no change"}}, "known_limit": "Against 12 measured cases on GaN and SiC, ten of this method's conduction edges were within about 0.8 eV, as often high as low. MgO's was about 3 eV too low, and that of an oxide of Al and Ti 1.5 eV too high. So a change in the barrier for electrons between insulators was no better than predicting none.", "caveats": ["By our own rule, a cell is partly crystallised if its cations' strongest Bragg peak is over half a perfect crystal's. Glassy ones have 0.15 to 0.4 of it, and some lie between.", "The hybrid's gaps of these glasses can miss those of real films by about 2 eV either way. Silica's is 9.9 eV against a measured 8.9 (Afanas'ev and Stesmans, 2000), and MgO's barriers on GaN are 2.3 eV for holes and 0.1 for electrons, against a measured 1.2 and 2.8 (Supardan and colleagues, 2019)."], "quench_ps": 13.8, "partly_crystallised": false, "strongest_bragg_peak_of_the_cations": 0.43, "barriers_ev": {"electrons": 1.21, "holes": 0.305}, "r2scan_gap_at_one_k_point_ev": 1.534, "largest_force_left_ev_angstrom": 0.386, "structure_from_learned_potential": {"lattice_angstrom": [[9.567, 5.524, 0.0], [-9.567, 5.524, 0.0], [0.0, 0.0, 52.743]], "sites_fractional": [["Ga", 0.9964, 0.4931, 0.5335], ["Ga", 0.1671, 0.8344, 0.5235], ["Ga", 0.0028, 0.0082, 0.5322], ["Ga", 0.1672, 0.3325, 0.5333], ["Ga", 0.3365, 0.6764, 0.5335], ["Ga", 0.3348, 0.1597, 0.5341], ["Ga", 0.4888, 0.4919, 0.5333], ["Ga", 0.6651, 0.8209, 0.5337], ["Ga", 0.5181, 0.0033, 0.5344], ["Ga", 0.6689, 0.3463, 0.5348], ["Ga", 0.8457, 0.6699, 0.5342], ["Ga", 0.8313, 0.1656, 0.5229], ["N", 0.1626, 0.663, 0.5201], ["N", 0.3438, 0.9971, 0.5204], ["N", 0.1731, 0.1687, 0.5201], ["N", 0.328, 0.5051, 0.5202], ["N", 0.5071, 0.8349, 0.5202], ["N", 0.4968, 0.3283, 0.5207], ["N", 0.6688, 0.6569, 0.5212], ["N", 0.8286, 0.9945, 0.5196], ["N", 0.6683, 0.1769, 0.5197], ["N", 0.8371, 0.5025, 0.5202], ["N", 0.0022, 0.8411, 0.5188], ["N", 0.0014, 0.332, 0.5187], ["Ga", 0.1665, 0.6633, 0.4823], ["Ga", 0.3375, 0.0029, 0.4825], ["Ga", 0.1683, 0.1676, 0.4833], ["Ga", 0.333, 0.5008, 0.4834], ["Ga", 0.5011, 0.8335, 0.4833], ["Ga", 0.4998, 0.3331, 0.4837], ["Ga", 0.6666, 0.6643, 0.4838], ["Ga", 0.8322, 0.9962, 0.482], ["Ga", 0.6639, 0.1685, 0.4822], ["Ga", 0.8333, 0.5001, 0.4835], ["Ga", 0.9973, 0.8335, 0.4818], ["Ga", 0.0031, 0.3359, 0.4818], ["N", 0.0, 0.5, 0.4706], ["N", 0.1667, 0.8333, 0.4706], ["N", 0.0, 0.0, 0.4706], ["N", 0.1667, 0.3333, 0.4706], ["N", 0.3333, 0.6667, 0.4706], ["N", 0.3333, 0.1667, 0.4706], ["N", 0.5, 0.5, 0.4706], ["N", 0.6667, 0.8333, 0.4706], ["N", 0.5, 0.0, 0.4706], ["N", 0.6667, 0.3333, 0.4706], ["N", 0.8333, 0.6667, 0.4706], ["N", 0.8333, 0.1667, 0.4706], ["Ga", 0.0, 0.5, 0.4335], ["Ga", 0.1667, 0.8333, 0.4335], ["Ga", 0.0, 0.0, 0.4335], ["Ga", 0.1667, 0.3333, 0.4335], ["Ga", 0.3333, 0.6667, 0.4335], ["Ga", 0.3333, 0.1667, 0.4335], ["Ga", 0.5, 0.5, 0.4335], ["Ga", 0.6667, 0.8333, 0.4335], ["Ga", 0.5, 0.0, 0.4335], ["Ga", 0.6667, 0.3333, 0.4335], ["Ga", 0.8333, 0.6667, 0.4335], ["Ga", 0.8333, 0.1667, 0.4335], ["N", 0.1667, 0.6667, 0.4213], ["N", 0.3333, 1.0, 0.4213], ["N", 0.1667, 0.1667, 0.4213], ["N", 0.3333, 0.5, 0.4213], ["N", 0.5, 0.8333, 0.4213], ["N", 0.5, 0.3333, 0.4213], ["N", 0.6667, 0.6667, 0.4213], ["N", 0.8333, 1.0, 0.4213], ["N", 0.6667, 0.1667, 0.4213], ["N", 0.8333, 0.5, 0.4213], ["N", 0.0, 0.8333, 0.4213], ["N", 1.0, 0.3333, 0.4213], ["Ga", 0.1667, 0.6667, 0.3842], ["Ga", 0.3333, 1.0, 0.3842], ["Ga", 0.1667, 0.1667, 0.3842], ["Ga", 0.3333, 0.5, 0.3842], ["Ga", 0.5, 0.8333, 0.3842], ["Ga", 0.5, 0.3333, 0.3842], ["Ga", 0.6667, 0.6667, 0.3842], ["Ga", 0.8333, 1.0, 0.3842], ["Ga", 0.6667, 0.1667, 0.3842], ["Ga", 0.8333, 0.5, 0.3842], ["Ga", 0.0, 0.8333, 0.3842], ["Ga", 1.0, 0.3333, 0.3842], ["N", 0.0, 0.5, 0.3721], ["N", 0.1667, 0.8333, 0.3721], ["N", 0.0, 0.0, 0.3721], ["N", 0.1667, 0.3333, 0.3721], ["N", 0.3333, 0.6667, 0.3721], ["N", 0.3333, 0.1667, 0.3721], ["N", 0.5, 0.5, 0.3721], ["N", 0.6667, 0.8333, 0.3721], ["N", 0.5, 0.0, 0.3721], ["N", 0.6667, 0.3333, 0.3721], ["N", 0.8333, 0.6667, 0.3721], ["N", 0.8333, 0.1667, 0.3721], ["Ga", 0.0, 0.5, 0.335], ["Ga", 0.1667, 0.8333, 0.335], ["Ga", 0.0, 0.0, 0.335], ["Ga", 0.1667, 0.3333, 0.335], ["Ga", 0.3333, 0.6667, 0.335], ["Ga", 0.3333, 0.1667, 0.335], ["Ga", 0.5, 0.5, 0.335], ["Ga", 0.6667, 0.8333, 0.335], ["Ga", 0.5, 0.0, 0.335], ["Ga", 0.6667, 0.3333, 0.335], ["Ga", 0.8333, 0.6667, 0.335], ["Ga", 0.8333, 0.1667, 0.335], ["N", 0.1667, 0.6667, 0.3229], ["N", 0.3333, 1.0, 0.3229], ["N", 0.1667, 0.1667, 0.3229], ["N", 0.3333, 0.5, 0.3229], ["N", 0.5, 0.8333, 0.3229], ["N", 0.5, 0.3333, 0.3229], ["N", 0.6667, 0.6667, 0.3229], ["N", 0.8333, 1.0, 0.3229], ["N", 0.6667, 0.1667, 0.3229], ["N", 0.8333, 0.5, 0.3229], ["N", 0.0, 0.8333, 0.3229], ["N", 1.0, 0.3333, 0.3229], ["H", 0.3333, 1.0, 0.3035], ["H", 0.1667, 0.1667, 0.3035], ["H", 0.3333, 0.5, 0.3035], ["H", 0.5, 0.8333, 0.3035], ["H", 0.6667, 0.6667, 0.3035], ["H", 0.6667, 0.1667, 0.3035], ["H", 0.8333, 0.5, 0.3035], ["H", 0.0, 0.8333, 0.3035], ["H", 1.0, 0.3333, 0.3035], ["Ga", 0.9992, 0.4997, 0.0076], ["Ga", 0.1719, 0.8436, 0.997], ["Ga", 0.9886, 0.9954, 0.9981], ["Ga", 0.1747, 0.3311, 0.9987], ["Ga", 0.323, 0.6623, 0.9978], ["Ga", 0.334, 0.1675, 0.0059], ["Ga", 0.5031, 0.5131, 0.9983], ["Ga", 0.6655, 0.8327, 0.007], ["Ga", 0.506, 0.9954, 0.9977], ["Ga", 0.6548, 0.3266, 0.9986], ["Ga", 0.8418, 0.6641, 0.9978], ["Ga", 0.8364, 0.1765, 0.9993], ["N", 0.1636, 0.6734, 0.0122], ["N", 0.3424, 0.003, 0.0119], ["N", 0.1608, 0.1585, 0.0122], ["N", 0.3326, 0.5024, 0.0118], ["N", 0.4928, 0.8248, 0.0123], ["N", 0.4966, 0.3416, 0.0123], ["N", 0.677, 0.6697, 0.0124], ["N", 0.8296, 0.006, 0.0128], ["N", 0.6651, 0.1659, 0.0118], ["N", 0.826, 0.4911, 0.0124], ["N", 0.0022, 0.8359, 0.0109], ["N", 0.0091, 0.3356, 0.0127], ["Ga", 0.1688, 0.67, 0.0496], ["Ga", 0.3345, 0.9986, 0.0493], ["Ga", 0.1644, 0.1655, 0.0495], ["Ga", 0.3333, 0.5006, 0.0485], ["Ga", 0.4971, 0.8323, 0.0496], ["Ga", 0.5011, 0.336, 0.0496], ["Ga", 0.6681, 0.665, 0.0496], ["Ga", 0.8349, 0.0025, 0.0499], ["Ga", 0.6662, 0.1663, 0.0486], ["Ga", 0.8302, 0.4989, 0.0497], ["Ga", 0.0007, 0.8338, 0.048], ["Ga", 0.0013, 0.3316, 0.0499], ["N", 0.0, 0.5, 0.0614], ["N", 0.1667, 0.8333, 0.0614], ["N", 0.0, 0.0, 0.0614], ["N", 0.1667, 0.3333, 0.0614], ["N", 0.3333, 0.6667, 0.0614], ["N", 0.3333, 0.1667, 0.0614], ["N", 0.5, 0.5, 0.0614], ["N", 0.6667, 0.8333, 0.0614], ["N", 0.5, 0.0, 0.0614], ["N", 0.6667, 0.3333, 0.0614], ["N", 0.8333, 0.6667, 0.0614], ["N", 0.8333, 0.1667, 0.0614], ["Ga", 0.0, 0.5, 0.0985], ["Ga", 0.1667, 0.8333, 0.0985], ["Ga", 0.0, 0.0, 0.0985], ["Ga", 0.1667, 0.3333, 0.0985], ["Ga", 0.3333, 0.6667, 0.0985], ["Ga", 0.3333, 0.1667, 0.0985], ["Ga", 0.5, 0.5, 0.0985], ["Ga", 0.6667, 0.8333, 0.0985], ["Ga", 0.5, 0.0, 0.0985], ["Ga", 0.6667, 0.3333, 0.0985], ["Ga", 0.8333, 0.6667, 0.0985], ["Ga", 0.8333, 0.1667, 0.0985], ["N", 0.1667, 0.6667, 0.1106], ["N", 0.3333, 1.0, 0.1106], ["N", 0.1667, 0.1667, 0.1106], ["N", 0.3333, 0.5, 0.1106], ["N", 0.5, 0.8333, 0.1106], ["N", 0.5, 0.3333, 0.1106], ["N", 0.6667, 0.6667, 0.1106], ["N", 0.8333, 1.0, 0.1106], ["N", 0.6667, 0.1667, 0.1106], ["N", 0.8333, 0.5, 0.1106], ["N", 0.0, 0.8333, 0.1106], ["N", 1.0, 0.3333, 0.1106], ["Ga", 0.1667, 0.6667, 0.1477], ["Ga", 0.3333, 1.0, 0.1477], ["Ga", 0.1667, 0.1667, 0.1477], ["Ga", 0.3333, 0.5, 0.1477], ["Ga", 0.5, 0.8333, 0.1477], ["Ga", 0.5, 0.3333, 0.1477], ["Ga", 0.6667, 0.6667, 0.1477], ["Ga", 0.8333, 1.0, 0.1477], ["Ga", 0.6667, 0.1667, 0.1477], ["Ga", 0.8333, 0.5, 0.1477], ["Ga", 0.0, 0.8333, 0.1477], ["Ga", 1.0, 0.3333, 0.1477], ["N", 0.0, 0.5, 0.1599], ["N", 0.1667, 0.8333, 0.1599], ["N", 0.0, 0.0, 0.1599], ["N", 0.1667, 0.3333, 0.1599], ["N", 0.3333, 0.6667, 0.1599], ["N", 0.3333, 0.1667, 0.1599], ["N", 0.5, 0.5, 0.1599], ["N", 0.6667, 0.8333, 0.1599], ["N", 0.5, 0.0, 0.1599], ["N", 0.6667, 0.3333, 0.1599], ["N", 0.8333, 0.6667, 0.1599], ["N", 0.8333, 0.1667, 0.1599], ["Ga", 0.0, 0.5, 0.197], ["Ga", 0.1667, 0.8333, 0.197], ["Ga", 0.0, 0.0, 0.197], ["Ga", 0.1667, 0.3333, 0.197], ["Ga", 0.3333, 0.6667, 0.197], ["Ga", 0.3333, 0.1667, 0.197], ["Ga", 0.5, 0.5, 0.197], ["Ga", 0.6667, 0.8333, 0.197], ["Ga", 0.5, 0.0, 0.197], ["Ga", 0.6667, 0.3333, 0.197], ["Ga", 0.8333, 0.6667, 0.197], ["Ga", 0.8333, 0.1667, 0.197], ["N", 0.1667, 0.6667, 0.2091], ["N", 0.3333, 1.0, 0.2091], ["N", 0.1667, 0.1667, 0.2091], ["N", 0.3333, 0.5, 0.2091], ["N", 0.5, 0.8333, 0.2091], ["N", 0.5, 0.3333, 0.2091], ["N", 0.6667, 0.6667, 0.2091], ["N", 0.8333, 1.0, 0.2091], ["N", 0.6667, 0.1667, 0.2091], ["N", 0.8333, 0.5, 0.2091], ["N", 0.0, 0.8333, 0.2091], ["N", 1.0, 0.3333, 0.2091], ["H", 0.3333, 1.0, 0.2284], ["H", 0.1667, 0.1667, 0.2284], ["H", 0.3333, 0.5, 0.2284], ["H", 0.5, 0.8333, 0.2284], ["H", 0.6667, 0.6667, 0.2284], ["H", 0.6667, 0.1667, 0.2284], ["H", 0.8333, 0.5, 0.2284], ["H", 0.0, 0.8333, 0.2284], ["H", 1.0, 0.3333, 0.2284], ["Sr", 0.1204, 0.5836, 0.7692], ["Sr", 0.949, 0.0301, 0.8174], ["O", 0.9856, 0.4602, 0.5675], ["O", 0.3433, 0.5511, 0.8552], ["O", 0.8714, 0.6366, 0.9651], ["O", 0.0555, 0.5727, 0.8471], ["O", 0.7466, 0.3116, 0.8492], ["O", 0.4162, 0.4454, 0.5652], ["Y", 0.3223, 0.364, 0.6511], ["Y", 0.3305, 0.3905, 0.7634], ["O", 0.576, 0.2065, 0.7006], ["Sr", 0.0453, 0.0735, 0.7052], ["O", 0.7981, 0.6286, 0.7299], ["Sr", 0.9967, 0.4191, 0.6487], ["O", 0.4372, 0.4267, 0.9151], ["O", 0.5124, 0.3715, 0.7584], ["Sr", 0.5543, 0.4689, 0.7142], ["O", 0.2692, 0.1657, 0.6749], ["O", 0.2764, 0.8682, 0.6791], ["Y", 0.904, 0.3559, 0.824], ["O", 0.0308, 0.2351, 0.8518], ["Y", 0.3313, 0.5082, 0.9407], ["Sr", 0.1774, 0.4385, 0.709], ["Y", 0.9788, 0.2033, 0.7625], ["O", 0.8763, 0.182, 0.7988], ["O", 0.1614, 0.1873, 0.7906], ["O", 0.8641, 0.2354, 0.9663], ["Sr", 0.9966, 0.5133, 0.9417], ["O", 0.5975, 0.0364, 0.5668], ["O", 0.0947, 0.6238, 0.6164], ["Sr", 0.5251, 0.6214, 0.8863], ["O", 0.5257, 0.5759, 0.9659], ["O", 0.9633, 0.883, 0.6722], ["Y", 0.3487, 0.0569, 0.7002], ["O", 0.2126, 0.8927, 0.9638], ["O", 0.9044, 0.4945, 0.7931], ["O", 0.2464, 0.5009, 0.7937], ["O", 0.0968, 0.0805, 0.9171], ["Y", 0.6671, 0.1704, 0.9427], ["Sr", 0.7674, 0.7991, 0.7521], ["Sr", 0.951, 0.6687, 0.8788], ["O", 0.9477, 0.8492, 0.852], ["O", 0.8491, 0.0348, 0.7365], ["Sr", 0.5249, 0.173, 0.5945], ["O", 0.2415, 0.4994, 0.6657], ["Sr", 0.942, 0.0672, 0.6441], ["O", 0.0662, 0.9722, 0.6116], ["O", 0.2691, 0.6441, 0.9646], ["O", 0.6595, 0.7795, 0.568], ["O", 0.5381, 0.4728, 0.6675], ["Sr", 0.7545, 0.4267, 0.7574], ["Sr", 0.8688, 0.1912, 0.5853], ["O", 0.9257, 0.8626, 0.7854], ["Sr", 0.2108, 0.5096, 0.5909], ["Sr", 0.6669, 0.5052, 0.9369], ["O", 0.1911, 0.7927, 0.7941], ["Sr", 0.1845, 0.9539, 0.6465], ["O", 0.1221, 0.2768, 0.6219], ["Y", 0.0036, 0.1842, 0.9397], ["O", 0.7736, 0.3674, 0.9186], ["O", 0.1628, 0.2597, 0.7373], ["Sr", 0.6442, 0.3289, 0.6584], ["O", 0.4126, 0.3094, 0.6166], ["O", 0.4483, 0.6387, 0.6147], ["Sr", 0.683, 0.1916, 0.8852], ["O", 0.7853, 0.3157, 0.6177], ["Y", 0.5386, 0.5185, 0.5978], ["O", 0.7651, 0.9636, 0.6108], ["Y", 0.5399, 0.8509, 0.5932], ["O", 0.986, 0.022, 0.566], ["O", 0.1194, 0.2996, 0.5667], ["O", 0.7754, 0.7374, 0.9106], ["Y", 0.861, 0.8449, 0.5904], ["O", 0.595, 0.291, 0.9659], ["Sr", 0.7869, 0.187, 0.7102], ["O", 0.2036, 0.3075, 0.9655], ["O", 0.3387, 0.7284, 0.5669], ["O", 0.1718, 0.9577, 0.726], ["O", 0.9561, 0.3709, 0.741], ["O", 0.4438, 0.719, 0.9196], ["Sr", 0.9677, 0.7134, 0.8141], ["O", 0.7935, 0.0788, 0.9172], ["Sr", 0.004, 0.7262, 0.7007], ["Sr", 0.9399, 0.0106, 0.8826], ["Y", 0.1875, 0.1779, 0.5898], ["O", 0.8648, 0.5243, 0.6706], ["O", 0.5398, 0.9641, 0.9648], ["Y", 0.3354, 0.8363, 0.9348], ["O", 0.3948, 0.5425, 0.7331], ["Sr", 0.3271, 0.7294, 0.647], ["O", 0.4004, 0.9226, 0.6145], ["O", 0.1139, 0.3994, 0.9233], ["O", 0.6735, 0.3827, 0.5692], ["O", 0.4679, 0.0603, 0.919], ["O", 0.9556, 0.2163, 0.6805], ["Sr", 0.1256, 0.4487, 0.8784], ["O", 0.119, 0.7217, 0.9148], ["O", 0.9229, 0.706, 0.5667], ["O", 0.313, 0.1038, 0.5678], ["Sr", 0.2443, 0.3483, 0.8269], ["Sr", 0.3381, 0.1849, 0.9286], ["Sr", 0.279, 0.6842, 0.8257], ["O", 0.7589, 0.6286, 0.6115], ["Sr", 0.6772, 0.8478, 0.9396], ["O", 0.9313, 0.983, 0.9653], ["Sr", 0.1986, 0.8274, 0.5862], ["Sr", 0.0065, 0.8469, 0.938], ["Y", 0.8688, 0.5149, 0.5944], ["Sr", 0.1706, 0.984, 0.7712], ["Sr", 0.7671, 0.6694, 0.6558]]}, "structure_after_r2scan": {"lattice_angstrom": [[9.567, 5.524, 0.0], [-9.567, 5.524, 0.0], [0.0, 0.0, 52.743]], "sites_fractional": [["Ga", 0.996, 0.4915, 0.5336], ["Ga", 0.1672, 0.8336, 0.5244], ["Ga", 0.0029, 0.0077, 0.5327], ["Ga", 0.1689, 0.3312, 0.5336], ["Ga", 0.3363, 0.6742, 0.5338], ["Ga", 0.3347, 0.1592, 0.5343], ["Ga", 0.4916, 0.4949, 0.5326], ["Ga", 0.6659, 0.8219, 0.5334], ["Ga", 0.5176, 0.0015, 0.5345], ["Ga", 0.667, 0.344, 0.5346], ["Ga", 0.8437, 0.6685, 0.5337], ["Ga", 0.8311, 0.1652, 0.5243], ["N", 0.1626, 0.6623, 0.5203], ["N", 0.3436, 0.9964, 0.5205], ["N", 0.1728, 0.1671, 0.5202], ["N", 0.3278, 0.5039, 0.52], ["N", 0.5063, 0.8334, 0.5202], ["N", 0.4961, 0.3284, 0.5205], ["N", 0.6697, 0.6585, 0.5206], ["N", 0.8297, 0.9953, 0.5197], ["N", 0.668, 0.1755, 0.5198], ["N", 0.8366, 0.5009, 0.5202], ["N", 0.0024, 0.8405, 0.5192], ["N", 0.0021, 0.3305, 0.5191], ["Ga", 0.1664, 0.6634, 0.4827], ["Ga", 0.3374, 0.0025, 0.4828], ["Ga", 0.1683, 0.1674, 0.4835], ["Ga", 0.3326, 0.5006, 0.4835], ["Ga", 0.5009, 0.8332, 0.4835], ["Ga", 0.4995, 0.3328, 0.4837], ["Ga", 0.6668, 0.6646, 0.4837], ["Ga", 0.8323, 0.9967, 0.4824], ["Ga", 0.6643, 0.1685, 0.4826], ["Ga", 0.8334, 0.4999, 0.4836], ["Ga", 0.9976, 0.8337, 0.4822], ["Ga", 0.003, 0.3354, 0.4823], ["N", 0.0, 0.5, 0.4706], ["N", 0.1667, 0.8333, 0.4706], ["N", 0.0, 0.0, 0.4706], ["N", 0.1667, 0.3333, 0.4706], ["N", 0.3333, 0.6667, 0.4706], ["N", 0.3333, 0.1667, 0.4706], ["N", 0.5, 0.5, 0.4706], ["N", 0.6667, 0.8333, 0.4706], ["N", 0.5, 0.0, 0.4706], ["N", 0.6667, 0.3333, 0.4706], ["N", 0.8333, 0.6667, 0.4706], ["N", 0.8333, 0.1667, 0.4706], ["Ga", 0.0, 0.5, 0.4335], ["Ga", 0.1667, 0.8333, 0.4335], ["Ga", 0.0, 0.0, 0.4335], ["Ga", 0.1667, 0.3333, 0.4335], ["Ga", 0.3333, 0.6667, 0.4335], ["Ga", 0.3333, 0.1667, 0.4335], ["Ga", 0.5, 0.5, 0.4335], ["Ga", 0.6667, 0.8333, 0.4335], ["Ga", 0.5, 0.0, 0.4335], ["Ga", 0.6667, 0.3333, 0.4335], ["Ga", 0.8333, 0.6667, 0.4335], ["Ga", 0.8333, 0.1667, 0.4335], ["N", 0.1667, 0.6667, 0.4213], ["N", 0.3333, 1.0, 0.4213], ["N", 0.1667, 0.1667, 0.4213], ["N", 0.3333, 0.5, 0.4213], ["N", 0.5, 0.8333, 0.4213], ["N", 0.5, 0.3333, 0.4213], ["N", 0.6667, 0.6667, 0.4213], ["N", 0.8333, 1.0, 0.4213], ["N", 0.6667, 0.1667, 0.4213], ["N", 0.8333, 0.5, 0.4213], ["N", 0.0, 0.8333, 0.4213], ["N", 1.0, 0.3333, 0.4213], ["Ga", 0.1667, 0.6667, 0.3842], ["Ga", 0.3333, 1.0, 0.3842], ["Ga", 0.1667, 0.1667, 0.3842], ["Ga", 0.3333, 0.5, 0.3842], ["Ga", 0.5, 0.8333, 0.3842], ["Ga", 0.5, 0.3333, 0.3842], ["Ga", 0.6667, 0.6667, 0.3842], ["Ga", 0.8333, 1.0, 0.3842], ["Ga", 0.6667, 0.1667, 0.3842], ["Ga", 0.8333, 0.5, 0.3842], ["Ga", 0.0, 0.8333, 0.3842], ["Ga", 1.0, 0.3333, 0.3842], ["N", 0.0, 0.5, 0.3721], ["N", 0.1667, 0.8333, 0.3721], ["N", 0.0, 0.0, 0.3721], ["N", 0.1667, 0.3333, 0.3721], ["N", 0.3333, 0.6667, 0.3721], ["N", 0.3333, 0.1667, 0.3721], ["N", 0.5, 0.5, 0.3721], ["N", 0.6667, 0.8333, 0.3721], ["N", 0.5, 0.0, 0.3721], ["N", 0.6667, 0.3333, 0.3721], ["N", 0.8333, 0.6667, 0.3721], ["N", 0.8333, 0.1667, 0.3721], ["Ga", 0.0, 0.5, 0.335], ["Ga", 0.1667, 0.8333, 0.335], ["Ga", 0.0, 0.0, 0.335], ["Ga", 0.1667, 0.3333, 0.335], ["Ga", 0.3333, 0.6667, 0.335], ["Ga", 0.3333, 0.1667, 0.335], ["Ga", 0.5, 0.5, 0.335], ["Ga", 0.6667, 0.8333, 0.335], ["Ga", 0.5, 0.0, 0.335], ["Ga", 0.6667, 0.3333, 0.335], ["Ga", 0.8333, 0.6667, 0.335], ["Ga", 0.8333, 0.1667, 0.335], ["N", 0.1667, 0.6667, 0.3229], ["N", 0.3333, 1.0, 0.3229], ["N", 0.1667, 0.1667, 0.3229], ["N", 0.3333, 0.5, 0.3229], ["N", 0.5, 0.8333, 0.3229], ["N", 0.5, 0.3333, 0.3229], ["N", 0.6667, 0.6667, 0.3229], ["N", 0.8333, 1.0, 0.3229], ["N", 0.6667, 0.1667, 0.3229], ["N", 0.8333, 0.5, 0.3229], ["N", 0.0, 0.8333, 0.3229], ["N", 1.0, 0.3333, 0.3229], ["H", 0.3333, 1.0, 0.3035], ["H", 0.1667, 0.1667, 0.3035], ["H", 0.3333, 0.5, 0.3035], ["H", 0.5, 0.8333, 0.3035], ["H", 0.6667, 0.6667, 0.3035], ["H", 0.6667, 0.1667, 0.3035], ["H", 0.8333, 0.5, 0.3035], ["H", 0.0, 0.8333, 0.3035], ["H", 1.0, 0.3333, 0.3035], ["Ga", 0.9996, 0.4998, 0.0069], ["Ga", 0.1716, 0.8439, 0.9967], ["Ga", 0.988, 0.9952, 0.9979], ["Ga", 0.1744, 0.3302, 0.9985], ["Ga", 0.3224, 0.6617, 0.9975], ["Ga", 0.3342, 0.1674, 0.005], ["Ga", 0.5026, 0.5131, 0.9979], ["Ga", 0.6654, 0.8332, 0.0061], ["Ga", 0.5055, 0.9948, 0.9975], ["Ga", 0.6542, 0.3262, 0.9984], ["Ga", 0.8407, 0.6636, 0.9975], ["Ga", 0.8358, 0.1765, 0.999], ["N", 0.1637, 0.6735, 0.0121], ["N", 0.3421, 0.0029, 0.0117], ["N", 0.161, 0.1582, 0.012], ["N", 0.3322, 0.5019, 0.0116], ["N", 0.4926, 0.8244, 0.0122], ["N", 0.4966, 0.3416, 0.0121], ["N", 0.6762, 0.6699, 0.0121], ["N", 0.8294, 0.0062, 0.0127], ["N", 0.6647, 0.1657, 0.0117], ["N", 0.8262, 0.491, 0.0122], ["N", 0.0014, 0.8354, 0.0108], ["N", 0.0088, 0.3355, 0.0124], ["Ga", 0.1686, 0.6701, 0.0493], ["Ga", 0.3346, 0.9989, 0.049], ["Ga", 0.1645, 0.1653, 0.0492], ["Ga", 0.3333, 0.5005, 0.0483], ["Ga", 0.4972, 0.8322, 0.0493], ["Ga", 0.5008, 0.336, 0.0492], ["Ga", 0.6682, 0.6653, 0.0493], ["Ga", 0.8345, 0.0024, 0.0496], ["Ga", 0.6661, 0.1662, 0.0484], ["Ga", 0.8302, 0.4988, 0.0494], ["Ga", 0.0006, 0.8338, 0.0479], ["Ga", 0.0015, 0.3318, 0.0496], ["N", 0.0, 0.5, 0.0614], ["N", 0.1667, 0.8333, 0.0614], ["N", 0.0, 0.0, 0.0614], ["N", 0.1667, 0.3333, 0.0614], ["N", 0.3333, 0.6667, 0.0614], ["N", 0.3333, 0.1667, 0.0614], ["N", 0.5, 0.5, 0.0614], ["N", 0.6667, 0.8333, 0.0614], ["N", 0.5, 0.0, 0.0614], ["N", 0.6667, 0.3333, 0.0614], ["N", 0.8333, 0.6667, 0.0614], ["N", 0.8333, 0.1667, 0.0614], ["Ga", 0.0, 0.5, 0.0985], ["Ga", 0.1667, 0.8333, 0.0985], ["Ga", 0.0, 0.0, 0.0985], ["Ga", 0.1667, 0.3333, 0.0985], ["Ga", 0.3333, 0.6667, 0.0985], ["Ga", 0.3333, 0.1667, 0.0985], ["Ga", 0.5, 0.5, 0.0985], ["Ga", 0.6667, 0.8333, 0.0985], ["Ga", 0.5, 0.0, 0.0985], ["Ga", 0.6667, 0.3333, 0.0985], ["Ga", 0.8333, 0.6667, 0.0985], ["Ga", 0.8333, 0.1667, 0.0985], ["N", 0.1667, 0.6667, 0.1106], ["N", 0.3333, 1.0, 0.1106], ["N", 0.1667, 0.1667, 0.1106], ["N", 0.3333, 0.5, 0.1106], ["N", 0.5, 0.8333, 0.1106], ["N", 0.5, 0.3333, 0.1106], ["N", 0.6667, 0.6667, 0.1106], ["N", 0.8333, 1.0, 0.1106], ["N", 0.6667, 0.1667, 0.1106], ["N", 0.8333, 0.5, 0.1106], ["N", 0.0, 0.8333, 0.1106], ["N", 1.0, 0.3333, 0.1106], ["Ga", 0.1667, 0.6667, 0.1477], ["Ga", 0.3333, 1.0, 0.1477], ["Ga", 0.1667, 0.1667, 0.1477], ["Ga", 0.3333, 0.5, 0.1477], ["Ga", 0.5, 0.8333, 0.1477], ["Ga", 0.5, 0.3333, 0.1477], ["Ga", 0.6667, 0.6667, 0.1477], ["Ga", 0.8333, 1.0, 0.1477], ["Ga", 0.6667, 0.1667, 0.1477], ["Ga", 0.8333, 0.5, 0.1477], ["Ga", 0.0, 0.8333, 0.1477], ["Ga", 1.0, 0.3333, 0.1477], ["N", 0.0, 0.5, 0.1599], ["N", 0.1667, 0.8333, 0.1599], ["N", 0.0, 0.0, 0.1599], ["N", 0.1667, 0.3333, 0.1599], ["N", 0.3333, 0.6667, 0.1599], ["N", 0.3333, 0.1667, 0.1599], ["N", 0.5, 0.5, 0.1599], ["N", 0.6667, 0.8333, 0.1599], ["N", 0.5, 0.0, 0.1599], ["N", 0.6667, 0.3333, 0.1599], ["N", 0.8333, 0.6667, 0.1599], ["N", 0.8333, 0.1667, 0.1599], ["Ga", 0.0, 0.5, 0.197], ["Ga", 0.1667, 0.8333, 0.197], ["Ga", 0.0, 0.0, 0.197], ["Ga", 0.1667, 0.3333, 0.197], ["Ga", 0.3333, 0.6667, 0.197], ["Ga", 0.3333, 0.1667, 0.197], ["Ga", 0.5, 0.5, 0.197], ["Ga", 0.6667, 0.8333, 0.197], ["Ga", 0.5, 0.0, 0.197], ["Ga", 0.6667, 0.3333, 0.197], ["Ga", 0.8333, 0.6667, 0.197], ["Ga", 0.8333, 0.1667, 0.197], ["N", 0.1667, 0.6667, 0.2091], ["N", 0.3333, 1.0, 0.2091], ["N", 0.1667, 0.1667, 0.2091], ["N", 0.3333, 0.5, 0.2091], ["N", 0.5, 0.8333, 0.2091], ["N", 0.5, 0.3333, 0.2091], ["N", 0.6667, 0.6667, 0.2091], ["N", 0.8333, 1.0, 0.2091], ["N", 0.6667, 0.1667, 0.2091], ["N", 0.8333, 0.5, 0.2091], ["N", 0.0, 0.8333, 0.2091], ["N", 1.0, 0.3333, 0.2091], ["H", 0.3333, 1.0, 0.2284], ["H", 0.1667, 0.1667, 0.2284], ["H", 0.3333, 0.5, 0.2284], ["H", 0.5, 0.8333, 0.2284], ["H", 0.6667, 0.6667, 0.2284], ["H", 0.6667, 0.1667, 0.2284], ["H", 0.8333, 0.5, 0.2284], ["H", 0.0, 0.8333, 0.2284], ["H", 1.0, 0.3333, 0.2284], ["Sr", 0.0795, 0.5606, 0.7683], ["Sr", 0.9268, 0.0195, 0.8166], ["O", 0.9829, 0.4541, 0.5675], ["O", 0.3241, 0.5471, 0.8546], ["O", 0.8674, 0.6349, 0.9647], ["O", 0.0273, 0.5654, 0.8471], ["O", 0.7034, 0.2753, 0.8471], ["O", 0.4287, 0.4623, 0.5647], ["Y", 0.2904, 0.3475, 0.6511], ["Y", 0.2811, 0.3649, 0.7642], ["O", 0.5171, 0.1667, 0.6934], ["Sr", 0.9913, 0.0451, 0.7072], ["O", 0.7416, 0.5971, 0.7326], ["Sr", 0.97, 0.4038, 0.6493], ["O", 0.4305, 0.4222, 0.9151], ["O", 0.4633, 0.3451, 0.7594], ["Sr", 0.5023, 0.4424, 0.7158], ["O", 0.197, 0.1579, 0.6754], ["O", 0.206, 0.8302, 0.6734], ["Y", 0.8757, 0.3382, 0.8248], ["O", 0.0031, 0.2357, 0.8522], ["Y", 0.3254, 0.5045, 0.9403], ["Sr", 0.1298, 0.4033, 0.7076], ["Y", 0.9252, 0.1801, 0.7618], ["O", 0.8423, 0.1655, 0.7993], ["O", 0.1342, 0.1737, 0.7912], ["O", 0.8615, 0.2349, 0.966], ["Sr", 0.9901, 0.5094, 0.941], ["O", 0.5945, 0.0307, 0.5668], ["O", 0.0842, 0.627, 0.6167], ["Sr", 0.5089, 0.6105, 0.8848], ["O", 0.5226, 0.575, 0.9654], ["O", 0.8909, 0.8479, 0.6743], ["Y", 0.2839, 0.0293, 0.6909], ["O", 0.2105, 0.8946, 0.9636], ["O", 0.8734, 0.4778, 0.7943], ["O", 0.2081, 0.482, 0.7937], ["O", 0.09, 0.0784, 0.9164], ["Y", 0.6634, 0.1667, 0.9425], ["Sr", 0.7178, 0.7755, 0.7539], ["Sr", 0.9468, 0.6835, 0.8787], ["O", 0.9333, 0.8525, 0.8513], ["O", 0.7928, 0.0083, 0.7368], ["Sr", 0.526, 0.1655, 0.5954], ["O", 0.2121, 0.4862, 0.6643], ["Sr", 0.9472, 0.0587, 0.6471], ["O", 0.0638, 0.9534, 0.6123], ["O", 0.2664, 0.642, 0.9644], ["O", 0.6655, 0.7843, 0.5673], ["O", 0.4971, 0.4513, 0.6691], ["Sr", 0.7074, 0.4021, 0.761], ["Sr", 0.8774, 0.1869, 0.5883], ["O", 0.8935, 0.8508, 0.7843], ["Sr", 0.2081, 0.5061, 0.5917], ["Sr", 0.6622, 0.5016, 0.9361], ["O", 0.1574, 0.7744, 0.7917], ["Sr", 0.0153, 0.7674, 0.6443], ["O", 0.0949, 0.2644, 0.6206], ["Y", 0.9997, 0.1818, 0.9396], ["O", 0.7671, 0.3615, 0.9182], ["O", 0.1099, 0.2309, 0.7384], ["Sr", 0.6225, 0.3323, 0.6581], ["O", 0.3983, 0.3069, 0.6163], ["O", 0.4601, 0.6358, 0.617], ["Sr", 0.6692, 0.1814, 0.8851], ["O", 0.7737, 0.3108, 0.6166], ["Y", 0.538, 0.5102, 0.598], ["O", 0.7661, 0.952, 0.6125], ["Y", 0.5428, 0.8444, 0.5938], ["O", 0.9858, 0.0195, 0.5667], ["O", 0.13, 0.2984, 0.5672], ["O", 0.7724, 0.7317, 0.9096], ["Y", 0.858, 0.8393, 0.5906], ["O", 0.5923, 0.2883, 0.9657], ["Sr", 0.7301, 0.1563, 0.7094], ["O", 0.201, 0.3041, 0.9652], ["O", 0.3365, 0.7224, 0.5672], ["O", 0.1294, 0.9368, 0.7219], ["O", 0.8973, 0.3413, 0.741], ["O", 0.4359, 0.7131, 0.9188], ["Sr", 0.9424, 0.7036, 0.813], ["O", 0.7891, 0.0755, 0.9172], ["Sr", 0.9399, 0.6964, 0.7036], ["Sr", 0.9318, 0.0179, 0.8817], ["Y", 0.1839, 0.1657, 0.592], ["O", 0.8425, 0.5383, 0.6671], ["O", 0.5377, 0.9619, 0.9647], ["Y", 0.3307, 0.8335, 0.9346], ["O", 0.342, 0.5122, 0.7329], ["Sr", 0.3117, 0.7241, 0.6477], ["O", 0.4052, 0.9075, 0.6134], ["O", 0.1093, 0.3963, 0.9229], ["O", 0.6685, 0.3781, 0.5689], ["O", 0.4638, 0.0561, 0.9185], ["O", 0.9122, 0.2023, 0.6809], ["Sr", 0.1088, 0.4525, 0.8783], ["O", 0.1163, 0.7221, 0.9151], ["O", 0.9127, 0.6972, 0.5665], ["O", 0.3117, 0.1019, 0.5679], ["Sr", 0.2176, 0.3379, 0.8272], ["Sr", 0.3315, 0.1801, 0.9282], ["Sr", 0.2486, 0.6717, 0.8235], ["O", 0.7593, 0.6279, 0.6138], ["Sr", 0.6714, 0.8408, 0.9382], ["O", 0.9292, 0.9816, 0.9652], ["Sr", 0.2076, 0.8357, 0.587], ["Sr", 0.0026, 0.8458, 0.9379], ["Y", 0.8612, 0.5081, 0.5936], ["Sr", 0.1398, 0.9717, 0.7684], ["Sr", 0.6789, 0.67, 0.6549]]}, "definitions": "The barrier for holes is the channel's valence edge less the insulator's, and that for electrons is the insulator's conduction edge less the channel's. By our own rule, the glass's valence edge passes over one filled level for every 20 anions, which in oxides usually puts it 0.2 to 0.7 eV under the highest, and with nitrogen can put it further. Its conduction edge passes over up to as many empty levels that are spread over fewer than ten atoms.", "run_times": ["r²SCAN and HSE06 on the channel's crystal (4 atoms): 11 s on 16 vCPUs (Intel Xeon).", "melt, quench and vibrations of the glass with PET-MAD, 6 runs (101 atoms): 1,297 to 1,345 s each on 4 vCPUs (AMD EPYC).", "r²SCAN relaxation of the glass in the DFT code, 6 runs (101 atoms): 209 to 614 s each on 16 vCPUs (AMD EPYC, Intel Xeon).", "levels of the glass in the DFT code, once with HSE06 and twice with dielectric-dependent PBE0, 6 runs (101 atoms): 263 to 509 s each on 16 vCPUs (AMD EPYC, Intel Xeon).", "melt and quench of the insulator on the channel with PET-MAD, 10 runs (278 atoms): 696 to 3,234 s each on 16 vCPUs (AMD EPYC, Intel Xeon).", "r²SCAN relaxation of the stack in the DFT code, 10 runs (368 atoms): 458 to 1,152 s each on 16 vCPUs (Intel Xeon)."]}